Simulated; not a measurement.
{"formula": "C2H6N2O", "space_group": "P2_12_12_1", "property": "band gap", "method": {"name": "HSE06, without phonons or spin–orbit coupling, but for the values that name the coupling", "program": "dft", "known_error": "In our tests on crystals of molecules or rare-gas atoms, HSE06's gap was 2 to 4.6 eV narrower than our G₀W₀'s and 3.8 narrower than one measured band gap, though 0.3 above one edge of absorption."}, "values": {"band_gap_eV": 6.63, "gap_type": "direct", "valence_top_at": "Γ", "conduction_bottom_at": "Γ", "least_direct_gap_eV": 6.63, "band_gap_with_spin_orbit_eV": 6.63}, "structure": {"cell": {"a": 6.594, "b": 6.527, "c": 8.564}, "sites": [["C", "4a", 0.1381, 0.1541, 0.3169], ["C", "4a", 0.1878, 0.5173, 0.8323], ["H", "4a", 0.0151, 0.1941, 0.2366], ["H", "4a", 0.0637, 0.2349, 0.8707], ["H", "4a", 0.0818, 0.0409, 0.3995], ["H", "4a", 0.1527, 0.3594, 0.5119], ["H", "4a", 0.2103, 0.3365, 0.026], ["H", "4a", 0.2375, 0.9148, 0.7514], ["O", "4a", 0.125, 0.5355, 0.6944], ["N", "4a", 0.1556, 0.3452, 0.9156], ["N", "4a", 0.209, 0.3306, 0.4036]], "relaxed_in": "r²SCAN+rVV10", "starting_structure": "a measured one from the Crystallography Open Database"}, "ground_state": {"method": "r²SCAN+rVV10", "program": "dft", "energy_above_hull_meV_per_atom": 66, "band_gap_eV": 5.51, "magnetic_order": "none"}, "notes_on_the_results": {"notes": ["Spin–orbit coupling doesn't change the gap in r²SCAN on this structure, and so is taken not to change HSE06's.", "The remaining notes are on the crystal's structure and ground state.", "Its volume ends 5% smaller than in the measured structure from which it began. The calculation leaves out thermal and zero-point expansion."]}, "run_times": {"this_property": ["HSE06 single point with band energies (44 atoms, 3×3×3 k-mesh, bands at 7 k-points): 39 s on 16 vCPUs (Intel Xeon).", "r²SCAN single point (44 atoms, 36 k-points): 16 s on 4 vCPUs (Intel Xeon).", "r²SCAN single point (44 atoms, 96 k-points): 6 s on 16 vCPUs (AMD EPYC).", "r²SCAN single point with band energies (44 atoms, 36 k-points, bands at 66 k-points): 13 s on 16 vCPUs (Intel Xeon).", "r²SCAN single point with band energies (44 atoms, 36 k-points, bands at 4 k-points): 12 s on 4 vCPUs (Intel Xeon).", "r²SCAN+SOC single point with band energies (44 atoms, 36 k-points, with a search for the band edges over many further k-points): 2.0 min on 16 vCPUs (Intel Xeon).", "Together these used 49 vCPU-minutes.", "Of these, the runs added for a study of the band edges with spin–orbit coupling (methods run: r²SCAN, r²SCAN+SOC) used 38 vCPU-minutes.", "A calculation may also rest on runs that weren't added for it."]}}